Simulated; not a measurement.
{"formula": "BaNi5P3", "space_group": "Cmcm", "property": "optical response and colour of a metal", "method": {"name": "r²SCAN", "program": "dft", "known_error": "In our tests on 21 metals, its reflectance near 633 nm missed the measured one by 4 percentage points in the median, but by 19 to 28 in copper, TiN and AuAl₂, and in an earlier test by 38 in VN."}, "notes": ["The spectrum is that of independent particles, without local fields or spin–orbit coupling. The free electrons' damping isn't calculated, but taken as 0.1 eV. The transitions between bands are smeared by 0.1 eV, and their lifetimes, which would smooth peaks and dips, are left out.", "A reflectance is a flat surface's at normal incidence, and the colour is that of its mirror reflection in daylight. They and ε are means over polarisations. The film is free-standing and has that mean ε, and the sunlight is AM1.5G. The sphere is far smaller than the wavelength, and a value for a range is a mean over photon energy.", "The lowest plasmon is taken as the first energy at which ε₁ rises through zero with an ε₂ under 2, or under 5 if that zero is sharp. The strongest peak of energy loss can lie far higher. Over 8 eV ε₁ often grazes zero, so the plasmon can be many eV wide, and another zero could have counted. Its energy hasn't been tested against measurement."], "structure": {"cell": {"a": 3.618, "b": 11.86, "c": 11.726}, "sites": [["Ba", "4c", 0, 0.1645, 0.25], ["Ni", "4a", 0, 0, 0], ["Ni", "8f", 0, 0.1962, 0.5631], ["Ni", "8f", 0, 0.4489, 0.145], ["P", "4c", 0, 0.8884, 0.25], ["P", "8f", 0, 0.3808, 0.5317]], "relaxed_in": "r²SCAN", "starting_structure": "a calculated one from the Alexandria database"}, "values": {"unscreened_plasma_energy_of_free_electrons_eV": 2.62, "least_unscreened_plasma_energy_over_polarisations_eV": 2.06, "polarisation_of_plasmon_and_onset": "along a", "lowest_plasmon_eV": 22.35, "interband_onset_eV": null, "reflectance_percent": {"450 nm": 42, "550 nm": 56, "633 nm": 55, "650 nm": 54}, "permittivity_at_633_nm": {"ε1": -1.7, "ε2": 19}, "interband_ε2": {"0.5 eV": 62, "0.75 eV": 36, "1 eV": 31, "1.25 eV": 25, "1.5 eV": 23, "2 eV": 19, "3 eV": 7.7, "5 eV": 6.4}, "plasmonic_quality_−ε1/ε2_at_633_nm": 0.09, "colour_CIELAB": {"L*": 78, "a*": -2, "b*": 13, "C*": 13}, "sunlight_absorbed_by_an_opaque_piece_percent": 45, "daylight_through_a_10_nm_film_percent": 31, "width_of_hyperbolic_range_eV": 0.0, "absorption_of_a_small_sphere_in_water_um2_per_um3": {"400 to 700 nm": 23, "700 to 1350 nm": 5.9}, "mean_interband_ε2_from_800_to_2500_nm": 33}, "ground_state": {"method": "r²SCAN", "program": "dft", "energy_above_hull_meV_per_atom": 43, "magnetic_order": "none"}, "notes_on_the_results": {"notes": ["The free electrons' plasma energy is 2.62 eV (3.2 along a, 2.1 along b and 2.4 along c). The plasmon is given for light polarised along a, where the crystal conducts best. That polarisation's ε₁ first rises through zero at 1.16 eV, but with an ε₂ of 19 that is too damped to count as a plasmon. The lowest zero that is sharp, or has little loss, is the plasmon at 22.35 eV.", "For light polarised along a, the ε₂ of the transitions between bands is already over 1 at 0.3 eV, the lowest energy that is looked at, so no onset is given. A clear window, in which it stays under 1 just above the plasmon, is looked for only where the plasmon lies under 5 eV.", "At 633 nm, depending on the polarisation, it reflects 54% along a, 57% along b and 54% along c, a contrast of 3 points.", "Between 0.5 and 5 eV, a small sphere of it in water absorbs with its most prominent peak at 3.76 eV, where its cross-section for each volume is 43 μm² per μm³ and ε is 0.03 + 6.6i for the polarisation that absorbs most. The sphere's plasmon needs ε₁ near −3.5 and a small ε₂.", "From 0.68 eV to 1.91 eV, ε₁ is negative for one polarisation and positive for another, and that is the widest of several such stretches. But to count as hyperbolic it has to be larger in size than ε₂ in both, and no such range is 0.05 eV wide. Within that stretch it comes nearest at 1.20 eV, where ε is 1.8 + 20i along a, −7.2 + 32i along b and 6.6 + 24i along c."]}, "run_times": {"this_property": ["r²SCAN single point with independent-particle optics (18 atoms, 240 k-points, 120-point k-mesh for the optics, 255 bands, k·p interpolation between the k-points): 2.2 min on 16 vCPUs (Intel Xeon)."]}}